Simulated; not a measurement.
{"formula": "TeO2", "space_group": "P4_12_12", "property": "a dopant's or impurity's charge states, levels and formation energy", "of": {"defect": "interstitial Cl"}, "series": ["Guests between the atoms in TeO2 (P4_12_12)", "Cl between the atoms in different crystals"], "results": {"r²SCAN": {"method": {"name": "r²SCAN supercell at one k-point, searched from several starting structures in PBEsol, corrected for its size, and set against HSE06's band edges, with the energies of the states that are stable or nearly so from a larger supercell of 96 atoms", "program": "VASP 6.6.1 for the supercells and the alignment of the band edges, and our DFT code for the host's permittivities, gap in HSE06 and competing phases, with our own scripts for the search, the relaxations and the size correction", "known_error": "As it's run here, against 10 measured levels of interstitials (all in Si or Ge), this method was 0.08 eV off on average, or 7% of the gap (18% at worst), where guessing mid-gap is 27% off. Any that it didn't find in the gap (2) count as at its edge. That passed our mark. The tests of the method as it's run here weren't blind: the calculation, and our rules for which values count, were refined after results on those cases had been seen, though nothing was fitted to them. Formation energies were checked only for 8 interstitial 3d metals in Si, and were 0.43 eV (16%) from measured ones on average, and mostly too low.", "formation_energies": "They are VASP's, all raised by 0.02 eV, which is our DFT code's difference from it on single points at a charge of −1, each with its own elements. That is because VASP's PAW files here are lighter."}, "values": {"host_band_gap_in_HSE06_eV": 4.17, "stable_charges": [1, -1], "further_charges_may_be_stable": true, "transition_levels": [{"charges": "+1/-1", "above_valence_band_eV": 1.49, "below_conduction_band_eV": 2.68}], "formation_energy_with_fermi_level_at_valence_band_top_eV": {"+1": 2.23, "-1": 5.21}, "formation_energy_with_fermi_level_in_mid_gap_eV": 3.12, "growth_for_these_energies": {"favours_the_defect": "most", "chemical_potentials_from_elements_at_0_K_eV": {"Cl": -1.2}, "in_equilibrium_with": ["Cl₂ gas at 1000 K and 1 bar"]}}, "bader_charges": {"method": "Bader's partition of r²SCAN's density in our DFT code, on VASP's structures and spins, in units of e. They are usually much smaller than formal charges.", "by_the_cell's_charge": {"+3": {"guest": 0.19, "nearest_neighbours": [{"element": "O", "count": 1, "mean_charge": -0.88, "in_the_perfect_crystal": -1.24}]}, "+1": {"guest": 0.16, "nearest_neighbours": [{"element": "O", "count": 1, "mean_charge": -0.9, "in_the_perfect_crystal": -1.24}]}, "−1": {"guest": -0.58, "nearest_neighbours": [{"element": "Te", "count": 4, "mean_charge": 2.43, "in_the_perfect_crystal": 2.48}, {"element": "O", "count": 5, "mean_charge": -1.24, "in_the_perfect_crystal": -1.24}]}}}, "second_code": {"method": "Our DFT code repeated the stable states in r²SCAN as single points on VASP's structures and spins, with its own PAW files and its own energies of the elements. It then searched each for a lower electronic state, with the spin free and the atoms held. The structures, the band edges, any change in a larger supercell and any hydrogen-like estimate are taken from the first calculation, so those aren't checked.", "levels_above_valence_band": {"(+1/−1)": {"VASP_eV": 1.49, "dft_eV": 1.51, "difference_as_percent_of_the_gap": 0.5}}, "formation_energy_from_the_elements_in_mid_gap": {"VASP_eV": 1.9, "dft_eV": 1.93, "difference_as_percent": 1.2}, "search_by_charge": {"+3": "It found no state more than 0.05 eV lower.", "+1": "It found no state more than 0.05 eV lower.", "−1": "It found no state more than 0.05 eV lower."}}, "g0w0": {"method": "Our DFT code ran G₀W₀ from r²SCAN, without spin–orbit coupling, on the host's own cell, with a k-mesh of 3×3×2, and on the defect's closed shells, with the supercell's 48 sites and one k-point. A closed shell's quasiparticle gives the level with the atoms held, and our own code corrects that for the cell's size, taking its charge as a point. VASP's energy of the relaxation that follows is added where an electron leaves, and subtracted where one arrives. A level that takes several electrons at once is the mean of its steps. These levels weren't converged in the cell's size or checked against measurements, and a d or f level can depend strongly on the functional from which G₀W₀ starts.", "host's_gap_eV": 4.62, "levels": {"(+1/−1)": {"r²SCAN's_level_as_percent_of_HSE06's_gap": 36, "G₀W₀'s_level_above_its_valence_band_eV": 1.58, "as_percent_of_its_gap": 34, "steps": [{"from_charge": 1, "to_charge": 0, "G₀W₀'s_level_with_the_atoms_held_eV": 4.41, "r²SCAN's_relaxation_energy_in_the_first_supercell_eV": 2.08, "change_in_a_larger_supercell_eV": 0.03}, {"from_charge": -1, "to_charge": 0, "G₀W₀'s_level_with_the_atoms_held_eV": 0.39, "r²SCAN's_relaxation_energy_in_the_first_supercell_eV": 0.59, "change_in_a_larger_supercell_eV": -0.19}]}}}}, "HSE06": {"method": {"name": "HSE06 supercell at one k-point, with the atoms relaxed from where r²SCAN left them after a search in PBEsol, and corrected for its size, with r²SCAN's changes of energy in a larger supercell of 96 atoms", "program": "Our DFT code, after the semilocal runs in VASP 6.6.1, with our own scripts for the search, the relaxations and the size correction", "known_error": "As it's run here, against 9 measured levels of interstitials (all in Si or Ge), this method was 0.13 eV off on average, or 12% of the gap (28% at worst), where guessing mid-gap is 26% off. Any that it didn't find in the gap (2) count as at its edge. That missed our pass mark, since it lacked over a fifth of the levels. It gave no value for 1 more. The tests of the method as it's run here weren't blind: the calculation, and our rules for which values count, were refined after results on those cases had been seen, though nothing was fitted to them."}, "values": {"host_band_gap_eV": 4.2, "stable_charges": null, "transition_levels": [{"charges": "+3/+1", "above_valence_band_eV": null, "below_conduction_band_eV": null}, {"charges": "+1/-1", "above_valence_band_eV": 1.41, "below_conduction_band_eV": 2.78}]}}, "DD-RSH-CAM": {"method": {"name": "DD-RSH-CAM supercell at one k-point, with the atoms relaxed from where r²SCAN left them after a search in PBEsol, and corrected for its size, with r²SCAN's changes of energy in a larger supercell of 96 atoms", "program": "Our DFT code, after the semilocal runs in VASP 6.6.1, with our own scripts for the search, the relaxations and the size correction", "known_error": "As it's run here, against 9 measured levels of interstitials (all in Si or Ge), this method was 0.23 eV off on average, or 20% of the gap (54% at worst), and mostly too high, where guessing mid-gap is 26% off. Any that it didn't find in the gap (2) count as at its edge. That missed our pass mark, since it lacked over a fifth of the levels. It gave no value for 1 more. The tests of the method as it's run here weren't blind: the calculation, and our rules for which values count, were refined after results on those cases had been seen, though nothing was fitted to them."}, "values": {"host_band_gap_eV": 4.97, "stable_charges": null, "transition_levels": [{"charges": "+3/+1", "above_valence_band_eV": null, "below_conduction_band_eV": null}, {"charges": "+1/-1", "above_valence_band_eV": 1.74, "below_conduction_band_eV": 3.23}]}}}, "formation_energy_from_the_elements_in_mid_gap": {"about": "The guest comes from its element at 0 K, and any atom that it replaces returns to its own, so no compound limits their chemical potentials. The Fermi level is in the middle of HSE06's gap, and each method has its own lowest charge there. The elements have r²SCAN's structures and magnetic orders in each method, but for weak moments and moves worth under 0.05 eV, and any change that r²SCAN found in a larger supercell is added in each. Unless it's noted otherwise, the r²SCAN and rev-vdW-DF2 values are VASP's, shifted by our DFT code's difference from it on single points in r²SCAN. The HSE06 value comes from the same code and supercells as its levels, with no dispersion forces. The rev-vdW-DF2 value comes from single points in VASP on r²SCAN's structures and spins, at each charge within 0.5 eV of the lowest in r²SCAN. HSE06's and rev-vdW-DF2's formation energies haven't been checked against measurements.", "r²SCAN": {"program": "VASP, shifted towards our DFT code", "charge": -1, "energy_eV": 1.93}, "HSE06": {"program": "our DFT code", "charge": -1, "energy_eV": 2.02, "by_charge_with_fermi_level_at_valence_band_top_eV": {"−1": 4.12}}, "rev-vdW-DF2": {"program": "VASP, shifted towards our DFT code", "charge": -1, "energy_eV": 1.68}}, "explaining_quantities": {"about": "These are for the first supercell, and the charges that came out stable, except those whose energy is only an estimate. Each functional relaxes from the last one's structure, and stops once it's predicted to gain under 8 meV more (16 in r²SCAN, after its first step), so distances may be a few hundredths of an Å off its own minimum, or still the last one's. One k-point can split bonds that should be equal, by as much as 6% for a soft centre in a narrow gap, and so a splitting of that size doesn't show a real distortion. A guest's move off its site may be false too. Orbitals are Kohn–Sham ones at the supercell's one k-point, which misses the band edges, and count from that functional's own valence-band top with no correction for the cell's charge, so they aren't transition levels. The nearest atoms needn't all be bonded.", "host_band_edges_on_r²SCAN's_structure_with_the_mean_potentials_aligned": {"r²SCAN": {"valence_band_top_eV": 0.0, "conduction_band_bottom_eV": 3.41}, "HSE06": {"valence_band_top_eV": -0.56, "conduction_band_bottom_eV": 3.61}}, "host_static_permittivity_in_r²SCAN_principal_values": [19.5, 19.5, 24.2], "r²SCAN": {"moments_and_shares": "within VASP's atomic spheres", "by_charge": {"+3": {"is_settled": false, "nearest_atoms_Å": {"O": [1.7, 2.21, 2.87], "Te": [2.85]}, "largest_move_of_a_host_atom_Å": 1.34, "the_cell's_moment_μB": 0, "highest_filled_orbital": {"eV": 0.13, "percent_on_the_guest": 3}, "lowest_empty_orbital": {"eV": 2.35, "percent_on_the_guest": 1}}, "+1": {"nearest_atoms_Å": {"O": [1.73, 2.2, 2.72], "Te": [2.68]}, "largest_move_of_a_host_atom_Å": 0.68, "the_cell's_moment_μB": 0, "highest_filled_orbital": {"eV": 0.01, "percent_on_the_guest": 1}, "lowest_empty_orbital": {"eV": 3.29, "percent_on_the_guest": 18}}, "-1": {"nearest_atoms_Å": {"O": [2.54, 2.8, 2.82, 2.98, 3.02, 3.16], "Te": [2.61, 2.66, 2.7, 3.06]}, "largest_move_of_a_host_atom_Å": 1.69, "the_cell's_moment_μB": 0, "highest_filled_orbital": {"eV": 0.23, "percent_on_the_guest": 10}, "lowest_empty_orbital": {"eV": 3.47, "percent_on_the_guest": 1}}}}, "HSE06": {"moments_and_shares": "Hirshfeld's and Voronoi's, in our DFT code", "by_charge": {"+3": {"is_settled": false, "nearest_atoms_Å": {"O": [1.65, 2.28, 2.89], "Te": [2.85]}, "largest_move_of_a_host_atom_Å": 1.42, "the_cell's_moment_μB": 0, "highest_filled_orbital": {"eV": 0.1, "percent_on_the_guest": 3}, "lowest_empty_orbital": {"eV": 3.41, "percent_on_the_guest": 1}}, "+1": {"is_settled": false, "nearest_atoms_Å": {"O": [1.68, 2.2, 2.73], "Te": [2.67]}, "the_cell's_moment_μB": 0, "highest_filled_orbital": {"eV": -0.01, "percent_on_the_guest": 2}, "lowest_empty_orbital": {"eV": 4.2, "percent_on_the_guest": 9}}, "-1": {"is_settled": false, "nearest_atoms_Å": {"O": [2.56, 2.8, 2.82, 2.99, 3.01, 3.16], "Te": [2.6, 2.66, 2.69, 3.06]}, "largest_move_of_a_host_atom_Å": 1.67, "the_cell's_moment_μB": 0, "highest_filled_orbital": {"eV": 0.21, "percent_on_the_guest": 9}, "lowest_empty_orbital": {"eV": 4.3, "percent_on_the_guest": 2}}}}, "DD-RSH-CAM": {"moments_and_shares": "Hirshfeld's and Voronoi's, in our DFT code", "by_charge": {"+3": {"is_settled": false, "nearest_atoms_Å": {"O": [1.62, 2.33, 2.91], "Te": [2.86]}, "largest_move_of_a_host_atom_Å": 1.51, "the_cell's_moment_μB": 0, "highest_filled_orbital": {"eV": 0.09, "percent_on_the_guest": 3}, "lowest_empty_orbital": {"eV": 4.46, "percent_on_the_guest": 1}}, "+1": {"is_settled": false, "nearest_atoms_Å": {"O": [1.64, 2.25, 2.72], "Te": [2.67]}, "largest_move_of_a_host_atom_Å": 0.68, "the_cell's_moment_μB": 0, "highest_filled_orbital": {"eV": -0.05, "percent_on_the_guest": 1}, "lowest_empty_orbital": {"eV": 5.0, "percent_on_the_guest": 7}}, "-1": {"is_settled": false, "nearest_atoms_Å": {"O": [2.57, 2.81, 2.83, 3.0, 3.01, 3.17], "Te": [2.6, 2.67, 2.71, 3.09]}, "largest_move_of_a_host_atom_Å": 1.62, "the_cell's_moment_μB": 0, "highest_filled_orbital": {"eV": 0.19, "percent_on_the_guest": 9}, "lowest_empty_orbital": {"eV": 5.09, "percent_on_the_guest": 2}}}}}, "structure": {"host": {"relaxed_in": "r²SCAN", "relaxed_by": "our DFT code", "cell": {"a": 4.844, "c": 7.703}, "sites": [["Te", "4a", 0.0299, 0.0299, 0], ["O", "8b", 0.1388, 0.2619, 0.1841]], "starting_structure": "a measured one from the Crystallography Open Database"}, "defect_in_r²SCAN": {"supercell_vectors_Å": [[-9.689, 0.0, 0.0], [0.0, -9.689, 0.0], [-4.844, -4.844, 7.703]], "the_16_nearest_atoms_from_the_guest_by_charge_Å": {"+3, not settled": [["O", -1.12, 0.97, -0.84], ["O", 1.52, -1.11, 1.16], ["Te", 0.25, -2.7, 0.9], ["O", -0.43, -1.57, -2.37], ["Te", 0.32, 2.85, 0.36], ["O", -1.07, -1.97, 2.03], ["Te", -2.09, -0.19, -2.22], ["O", 1.5, 1.61, -2.16], ["O", 1.1, 1.14, 2.74], ["Te", -2.22, -0.24, 2.28], ["Te", 2.89, 0.14, -1.59], ["O", -3.34, -0.64, 0.85], ["O", 3.33, 1.25, -0.12], ["O", -1.06, 3.04, 1.61], ["Te", 2.71, -0.25, 2.4], ["O", -1.05, 0.67, -3.56]], "+1": [["O", 1.3, -0.94, 0.66], ["O", -1.73, 1.09, -0.81], ["Te", -0.78, -2.55, -0.27], ["O", 0.66, 1.11, 2.4], ["O", -1.4, -1.59, -1.8], ["Te", -0.26, 2.84, -0.18], ["O", -1.79, -1.98, 1.22], ["Te", 2.38, -0.05, 2.04], ["O", 2.82, 1.28, -0.65], ["Te", 2.38, 0.16, -2.09], ["O", 1.03, 1.67, -2.6], ["Te", -2.85, -0.18, 1.8], ["Te", -2.62, 0.1, -2.17], ["O", -1.53, 3.08, 1.18], ["O", -1.45, 0.56, -3.58], ["O", 1.76, -1.2, 3.4]], "-1": [["O", -0.5, 1.04, -2.27], ["Te", 1.11, 0.06, -2.36], ["Te", 1.77, -0.34, 1.95], ["Te", -1.47, 2.25, -0.26], ["O", 2.34, -1.44, 0.52], ["O", -2.1, 1.37, 1.29], ["O", -2.69, -1.27, 0.14], ["O", 0.45, -1.92, 2.29], ["Te", -1.19, -2.79, -0.38], ["O", -0.3, -1.5, -2.76], ["O", 2.35, 1.6, -1.65], ["O", 0.27, 2.84, 2.1], ["O", 3.26, 1.09, 1.19], ["O", -2.85, 1.74, -1.44], ["O", -2.09, -0.88, 2.94], ["Te", -3.38, -0.37, 1.65]]}}}, "notes": {"on all the methods": ["Charges from +3 to −1 were calculated, in a supercell of 48 atoms whose images lie 9.7 Å apart. There, at one mean-value k-point, away from Γ, VASP relaxed 94 defect structures with PBEsol, and then, with r²SCAN, the best at each charge that the defect held. A relaxation stops, often at its first step in the second functional, once it is predicted to gain under 4 meV more in the first or 8 meV in the second (16 after its first step), and that gain is counted. One that runs out of steps may have up to 50 meV left. The size correction (after Kumagai and Oba) uses a static permittivity of 19 to 24 by axis. Of the structures in PBEsol, 60 began from random places, at charges of +3, +2, +1, 0 and −1, and seven of these came to no usable end. Where PBEsol left other forms near the best there, the lowest few were relaxed in r²SCAN too. Last, six in PBEsol began from the best structure of a nearby charge. That stage, with its finds carried to nearby charges, lowered the first supercell's own state by 0.69 eV at +3 and 0.06 eV at −1.", "Only its likeliest places and some random ones were calculated, so a lower one may have been missed.", "A guest that takes a host atom's site, and leaves that atom between the others, can count as this defect too, but the search often misses such forms. The values aren't compared with those of the two as separate defects, which may cost less.", "Only the nearest neighbours are listed, so longer bonds may be left out.", "Every value leaves out spin–orbit coupling, which in r²SCAN narrows the host's gap by 0.09 eV (3%).", "The host was relaxed with its symmetry kept. On a coarser k-mesh that both codes took, VASP's gap with the supercell's PAW files differs from our DFT code's in HSE06 by +0.014 eV (+0.3%), and in DD-RSH-CAM by −0.061 eV (−1.2%). The conduction-band bottom is set by our DFT code's gap, so depths below it from VASP's cells would change by as much against VASP's own.", "DD-RSH-CAM's share of exact exchange comes from the electronic permittivity in r²SCAN, and wasn't made self-consistent. Fitted to the screening in the random-phase approximation on r²SCAN's bands, its inverse range is 1.34 Å⁻¹.", "The search can still miss a lower structure. In 91 settled defects of a random sample, twelve further random starting structures at each charge that they held lowered the least energy at some Fermi level by over 0.1 eV in 11, in r²SCAN's first supercell. The median of those falls was 0.4 eV (17% of the gap), and the largest 1.9 eV. Counting unstable charges too, 27 of 424 states fell by over 0.1 eV. This record's values include no such further random structures.", "At a charge of −1, the stage with random starts replaced the search's earlier state, for a gain of under 0.5 eV. That earlier state didn't go on to any larger supercell or hybrid, where it could be the lower. ", "To scale any error here, 0.1 eV is 2.4% of this crystal's gap in HSE06. The tests and other runs of ours that the methods' notes cite mostly used earlier builds of the programs."], "on r²SCAN": ["Aligned by the mean electrostatic potential, HSE06's valence-band top lies 0.56 eV below r²SCAN's, and its conduction-band bottom 0.20 eV above r²SCAN's, whose gap is 3.41 eV with the supercell's settings. Unless it is said below, a deep level stays put while those edges move, so its depth changes by that edge's shift.", "With r²SCAN, VASP also relaxed the states that are stable or nearly so in a larger supercell, of 96 atoms whose images lie 12.4 Å apart, and corrected them likewise. That changed their energies by +0.14 eV at +3, −0.03 eV at +2, −0.11 eV at +1, −0.08 eV at 0, −0.08 eV at 0 with the hole trapped, −0.29 eV at 0 with the hole trapped in another way and −0.26 eV at −1. The results include those changes, while the structures are the first cell's. Any other charge takes the change of the nearest one that was repeated without a trapped carrier. Counting from the valence-band top, the first cell alone gave (+3/+1) at 1.03 eV; (+1/−1) at 1.57 eV. Not all of that is settled. A still larger cell might move (+3/+1) and the formation energy by up to as much again, either way.", "The level (+1/−1) takes more than one electron at once (negative U), and there the charge 0 lies 0.46 eV higher with its hole self-trapped (and its self-interaction taken out).", "At a charge of −1, it has 5 O at 2.54 to 3.02 Å and 4 Te at 2.61 to 3.06 Å, and one O atom has moved 1.7 Å away from it. At a charge of +1, it has 1 O at 1.73 Å. At a charge of +3, it has 1 O at 1.70 Å, and one O atom has moved 1.3 Å away from it.", "From its element at 0 K, whatever else that would form, it costs 1.20 eV less.", "The following capture's numbers are only for information, and aren't settled, since one of its two states is never stable. At a charge of 0 the defect can capture an electron from the conduction-band bottom, which frees 3.14 eV. The atoms then move, by 4.4 amu^½ Å in mass-weighted distance, and give 1.46 eV to phonons, so the emission peaks at 1.68 eV. That relaxation includes its change of +0.27 eV from the first supercell to the larger one in r²SCAN. Of the first supercell's 1.19 eV, 0.33 eV is the correction for the cell's size, mostly for the ions' polarisation beyond it. The motion and its forces are only those within the cell. By the forces that set off that motion, the phonons' mean energy is 46 meV, and so the Huang–Rhys factor is 32. That makes the band 0.61 eV wide at half its height in the cold, and 0.72 eV at 300 K. The two states' parabolas cross 0.48 eV up, which is the classical barrier to capture without light. Any error in HSE06's gap passes into these energies. This capture is at the level (0/−1), 1.03 eV above the valence-band top and 3.14 eV below the conduction-band bottom. That isn't among the levels above, since the state at a charge of 0 misses being stable by 0.46 eV where it comes nearest. In that state the hole traps itself. 46% of its orbital is on one O, with 22% on one Cl and 6% on another O nearby. The first O's 3 bonds to Te, of 1.89 to 2.54 Å, lengthen by between 0.00 and 0.33 Å. The O moves 0.33 Å relative to those neighbours.", "At a charge of +3 and +1 at least one starting structure didn't settle, or moved atoms too far out for this cell, and is left out. The search stops at a charge of +3, though the defect may have more electrons to lose. So a level may be missing, and the formation energy too high where the Fermi level is low.", "At a charge of +3, but for the move of the valence-band top to HSE06's, holes are bound hardly more deeply than in the perfect crystal, if at all, and may lie on the host. So that charge isn't counted. Whether a charge more positive than +1 is stable isn't known, since that turns on an energy that this method can't give.", "These numbers aren't settled, and are only for information. With the Fermi level at the valence-band top, the formation energy came out at 0.41 eV at a charge of +3 and 1.78 eV at +2. Counted from the valence-band top, the runs put the level (+3/+1) at 0.91 eV.", "With the Fermi level at the valence-band top, the formation energy is 4.18 eV at a charge of 0. By these runs that charge is never stable.", "Cl₂ is taken as no richer than at 1000 K and 1 bar, and all else is at 0 K.", "HSE06 often makes so wide a gap too narrow, by a few tenths of an eV or, in the widest, by over 2 eV, so levels may lie further from one edge or both than is given, and one just inside the true gap may be missed. The edges' error also passes into the formation energies of charged states, and of those with a shallow or localised carrier.", "The chemical potentials rest on energies at 0 K in r²SCAN, by our DFT code, of the elements, the host and any competing phases, each relaxed within its symmetry and searched for lower magnetic states in small cells. Those phases were picked from lists of known and predicted crystals by earlier calculations and learned potentials' estimates, so one may have been missed. Unmeasured cells that seem to be only the host with a little of the guest weren't counted.", "Between the charges +3 and +1 this Cl's Bader charge changes by only 0.03 e, so the carriers that make that difference probably lie mostly on the host's atoms."], "on HSE06": ["Our DFT code then relaxed the perfect cell and six of the defect's structures in HSE06, on the same lattice. The perfect cell's atoms moved by up to 0.02 Å, which gained 0.09 eV, and the defect's structures were given the same moves beforehand. The valence-band top and the gap of 4.20 eV are HSE06's by our DFT code for the crystal's own cell, whose atoms were relaxed likewise, but on a k-mesh and with its symmetry kept. That widened the gap by 0.03 eV.", "The study in r²SCAN has these doubts. At a charge of +3, but for the move of the valence-band top to HSE06's, holes are bound hardly more deeply than in the perfect crystal, if at all, and may lie on the host. So that charge isn't counted. Whether a charge more positive than +1 is stable isn't known, since that turns on an energy that this method can't give. The hybrid started only from its structures, so a level beside a charge of +3 isn't settled here either.", "At each structure's end our DFT code searched for a lower electronic state, with the net spin free. The atoms were held in that search, so it can miss a state that is lower only once they have moved. For the states that count it found none more than 0.03 eV lower.", "With r²SCAN, VASP also relaxed the states that are stable or nearly so in a larger supercell, of 96 atoms whose images lie 12.4 Å apart, and corrected them likewise. That changed their energies by +0.14 eV at +3, −0.03 eV at +2, −0.11 eV at +1, −0.29 eV at 0 and −0.26 eV at −1. HSE06 wasn't run in that cell, and its energies at those charges are given the same changes. A still larger cell might move a level by up to as much again, either way. Any other charge takes the change of the nearest one that was repeated without a trapped carrier. Where its own hole is spread and not trapped, that state takes the change of the one without it.", "As the Fermi level rises through the gap, the defect's charge seems to go from +3 to +1, then −1. (+3/+1) isn't settled, and came out 0.83 eV above the valence-band top and 3.36 eV below the conduction-band bottom. It takes more than one electron at once (negative U), and there the charge +2 lies 0.66 eV higher. (+1/−1) lies 1.41 eV above the valence-band top and 2.78 eV below the conduction-band bottom. It takes more than one electron at once (negative U), and there the charge 0 lies 0.43 eV higher.", "Counting from the valence-band top, the study from r²SCAN's energies, in HSE06's gap of 4.17 eV on r²SCAN's structure, has (+3/+1) at 0.91 eV; (+1/−1) at 1.49 eV. Not all of that study's levels are settled.", "At a charge of −1, it has 5 O at 2.56 to 3.01 Å and 4 Te at 2.60 to 3.06 Å, and one O atom has moved 1.7 Å away from it. At a charge of +1, it has 1 O at 1.68 Å. At a charge of +3, it has 1 O at 1.65 Å, and one O atom has moved 1.4 Å away from it.", "The defect's own relaxation in HSE06 gained 0.11 eV at +3, 0.10 eV at +2, 0.05 eV at +1, 0.04 eV at 0 and 0.02 eV at −1.", "The following capture's numbers are only for information, and aren't settled, since one of its two states isn't counted as stable. At a charge of 0 the defect can capture an electron from the conduction-band bottom, which frees 3.22 eV. The atoms then move, by 4.0 amu^½ Å in mass-weighted distance, and give 1.31 eV to phonons, so the emission peaks at 1.91 eV. That relaxation includes its change of +0.27 eV from the first supercell to the larger one in r²SCAN. Of the first supercell's 1.04 eV, 0.31 eV is the correction for the cell's size, mostly for the ions' polarisation beyond it. The motion and its forces are only those within the cell. By the forces that set off that motion, the phonons' mean energy is 56 meV, and so the Huang–Rhys factor is 23. That makes the band 0.64 eV wide at half its height in the cold, and 0.72 eV at 300 K. The two states' parabolas cross 0.69 eV up, which is the classical barrier to capture without light. Any error in HSE06's gap passes into these energies. This capture is at the level (0/−1), 0.98 eV above the valence-band top and 3.22 eV below the conduction-band bottom. That isn't among the levels above, since the state at a charge of 0 misses being stable by 0.43 eV where it comes nearest.", "At a charge of +3 and +1 at least one starting structure didn't settle, or moved atoms too far out for this cell, and is left out. The search stops at a charge of +3, though the defect may have more electrons to lose. So a level may be missing where the Fermi level is low.", "HSE06 often makes so wide a gap too narrow, by a few tenths of an eV or, in the widest, by over 2 eV, so levels may lie further from one edge or both than is given, and one just inside the true gap may be missed."], "on DD-RSH-CAM": ["Our DFT code then relaxed the perfect cell and six of the defect's structures in DD-RSH-CAM, on the same lattice. The perfect cell's atoms moved by up to 0.05 Å, which gained 0.74 eV, and the defect's structures were given the same moves beforehand. The valence-band top and the gap of 4.97 eV are DD-RSH-CAM's by our DFT code for the crystal's own cell, whose atoms were relaxed likewise, but on a k-mesh and with its symmetry kept. That widened the gap by 0.08 eV. DD-RSH-CAM's share of exact exchange falls from 100% at short range to 20% at long range, which is the inverse of the crystal's electronic permittivity, and is half way between at 0.4 Å.", "The study in r²SCAN has these doubts. At a charge of +3, but for the move of the valence-band top to HSE06's, holes are bound hardly more deeply than in the perfect crystal, if at all, and may lie on the host. So that charge isn't counted. Whether a charge more positive than +1 is stable isn't known, since that turns on an energy that this method can't give. The hybrid started only from its structures, so a level beside a charge of +3 isn't settled here either.", "At each structure's end our DFT code searched for a lower electronic state, with the net spin free. The atoms were held in that search, so it can miss a state that is lower only once they have moved. For the states that count it found none more than 0.03 eV lower.", "With r²SCAN, VASP also relaxed the states that are stable or nearly so in a larger supercell, of 96 atoms whose images lie 12.4 Å apart, and corrected them likewise. That changed their energies by +0.14 eV at +3, −0.03 eV at +2, −0.11 eV at +1, −0.29 eV at 0 and −0.26 eV at −1. DD-RSH-CAM wasn't run in that cell, and its energies at those charges are given the same changes. A still larger cell might move a level by up to as much again, either way. Any other charge takes the change of the nearest one that was repeated without a trapped carrier. Where its own hole is spread and not trapped, that state takes the change of the one without it.", "As the Fermi level rises through the gap, the defect's charge seems to go from +3 to +1, then −1. (+3/+1) isn't settled, and came out 1.30 eV above the valence-band top and 3.67 eV below the conduction-band bottom. It takes more than one electron at once (negative U), and there the charge +2 lies 0.81 eV higher. (+1/−1) lies 1.74 eV above the valence-band top and 3.23 eV below the conduction-band bottom. It takes more than one electron at once (negative U), and there the charge 0 lies 0.37 eV higher.", "Counting from the valence-band top, the study from r²SCAN's energies, in HSE06's gap of 4.2 eV, has (+3/+1) at 0.91 eV; (+1/−1) at 1.49 eV. That puts (+3/+1) 3.26 eV and (+1/−1) 2.68 eV below HSE06's conduction-band bottom. Not all of that study's levels are settled.", "At a charge of −1, it has 5 O at 2.57 to 3.01 Å and 4 Te at 2.60 to 3.09 Å, and one O atom has moved 1.6 Å away from it. At a charge of +1, it has 1 O at 1.64 Å. At a charge of +3, it has 1 O at 1.62 Å, and one O atom has moved 1.5 Å away from it.", "The defect's own relaxation in DD-RSH-CAM gained 0.51 eV at +3, 0.21 eV at +2, 0.14 eV at +1, 0.12 eV at 0 and 0.08 eV at −1.", "The following capture's numbers are only for information, and aren't settled, since one of its two states isn't counted as stable. At a charge of 0 the defect can capture an electron from the conduction-band bottom, which frees 3.60 eV. Of that relaxation, 0.32 eV is the correction for the cell's size, mostly for the ions' polarisation beyond it. The motion and its forces are only those within the cell. By the forces that set off that motion, the phonons' mean energy is 56 meV, and so the Huang–Rhys factor is 20. That makes the band 0.60 eV wide at half its height in the cold, and 0.67 eV at 300 K. The two states' parabolas cross 1.3 eV up, which is the classical barrier to capture without light. Any error in DD-RSH-CAM's gap passes into these energies. This capture is at the level (0/−1), 1.37 eV above the valence-band top and 3.60 eV below the conduction-band bottom. That isn't among the levels above, since the state at a charge of 0 misses being stable by 0.37 eV where it comes nearest. In that state, with one unpaired electron and 61% of the atoms' spin on one Te, one Cl and one O, it has 3 Te at 2.43 to 2.80 Å and 4 O at 2.54 to 2.89 Å, and one O atom has moved 1.4 Å away from it.", "At a charge of +3 and +1 at least one starting structure didn't settle, or moved atoms too far out for this cell, and is left out. The search stops at a charge of +3, though the defect may have more electrons to lose. So a level may be missing where the Fermi level is low.", "In our tests on oxides of Zn, Cd or main-group metals, DD-RSH-CAM's gap was usually wider than the measured one, in nine of them by 0.7 eV on average. So this gap may be too wide, and levels may lie nearer one edge or both than is given."]}, "run_times": ["HSE06 single point, with a search for lower states, in our DFT code, 2 runs (48 to 49 atoms): 151 to 308 s each on 8 vCPUs (AMD EPYC, Intel Xeon).", "HSE06 relaxation, with a search for lower states, in our DFT code, 8 runs (48 to 49 atoms): 140 to 1,054 s each on 8 vCPUs (AMD EPYC, Intel Xeon).", "HSE06 band edges of the host in our DFT code (12 atoms): 13 s on 16 vCPUs (AMD EPYC).", "HSE06 relaxation of the host's own cell in our DFT code (12 atoms): 64 s on 8 vCPUs (Intel Xeon).", "HSE06 band edges of the host in our DFT code (12 atoms): 73 s on 8 vCPUs (Intel Xeon).", "DD-RSH-CAM single point, with a search for lower states, in our DFT code, 2 runs (48 to 49 atoms): 201 to 317 s each on 8 vCPUs (AMD EPYC, Intel Xeon).", "DD-RSH-CAM relaxation, with a search for lower states, in our DFT code, 9 runs (48 to 49 atoms): 189 to 2,218 s each on 8 vCPUs (AMD EPYC, Intel Xeon).", "DD-RSH-CAM band edges of the host in our DFT code (12 atoms): 32 s on 16 vCPUs (AMD EPYC).", "DD-RSH-CAM relaxation of the host's own cell in our DFT code (12 atoms): 380 s on 8 vCPUs (Intel Xeon).", "DD-RSH-CAM band edges of the host in our DFT code (12 atoms): 66 s on 8 vCPUs (AMD EPYC).", "HSE06 single point of a reference in our DFT code (2 atoms): 6 s on 8 vCPUs (AMD EPYC).", "r²SCAN single point, with a search for lower states, in our DFT code, 4 runs (48 to 49 atoms): 30 to 71 s each on 8 vCPUs (AMD EPYC, Intel Xeon).", "r²SCAN single point of a reference in our DFT code (2 atoms): 4 s on 8 vCPUs (AMD EPYC).", "G₀W₀ of the host in our DFT code (12 atoms): 9 s on 16 vCPUs (AMD EPYC).", "G₀W₀ of a doped supercell in our DFT code, 2 runs (49 atoms): 77 to 80 s each on 16 vCPUs (AMD EPYC)."]}